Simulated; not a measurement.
{"formula": "Rb2PtC2", "space_group": "P-3m1", "property": "refractive index and optical absorption", "method": {"name": "r²SCAN by independent particles, moved to HSE06's gap, without excitons, local fields, phonons or spin–orbit coupling", "program": "dft", "known_error": "In our tests on 54 crystals with direct gaps over 1.2 eV, it missed the refractive index measured below the gap by 3% on average, while Abbe numbers were about a quarter too high, and absorption near the edge was often only half the measured."}, "notes": ["If p, d or f levels of Pt form a band edge, spin–orbit coupling mixes them, which can shrink the spread between polarisations.", "The onsets share the error of HSE06's gap. In our tests on nine compounds of Pd, Pt or Ir without moments, none an oxide, fluoride or chloride, HSE06 missed the measured gap by 0.3 eV on average, either way.", "The remaining notes are on the crystal's structure and ground state.", "In an intermetallic compound, boride, carbide or silicide of a transition metal, the gap in r²SCAN can be too wide as well as too narrow.", "With spin–orbit coupling a gap in r²SCAN is usually too narrow, so it needn't be nearer the real one than the gap without."], "caution": "Some of these results are doubtful; see the notes after them.", "structure": {"cell": {"a": 5.397, "c": 5.207}, "sites": [["Rb", "2d", "1/3", "2/3", 0.281], ["Pt", "1a", 0, 0, 0], ["C", "2c", 0, 0, 0.3784]], "relaxed_in": "r²SCAN", "starting_structure": "a measured one from the Crystallography Open Database"}, "values": {"refractive_index_at_long_wavelengths": 2.4, "electronic_permittivity": 6.2, "refractive_index_at_589_nm": 3.04, "refractive_index_at_589_nm_by_polarisation": {"across c": 2.04, "along c": 5.03}, "birefringence_at_long_wavelengths": 1.407, "birefringence_at_589_nm": 2.986, "abbe_number": null, "onset_of_direct_absorption_at_1_per_μm_eV": 1.79, "onset_above_band_gap_eV": 0.0, "onset_of_direct_absorption_at_10_per_μm_eV": 1.9, "direct_absorption_at_589_nm_per_μm": 24, "efficiency_of_an_ideal_solar_cell_0.5_μm_thick_by_direct_absorption_percent": 27.3}, "ground_state": {"method": "r²SCAN", "program": "dft", "energy_above_hull_meV_per_atom": 0, "magnetic_order": "none"}, "notes_on_the_results": {"notes": ["Every transition is moved up by 0.55 eV, which makes the least direct gap 1.79 eV, as in HSE06. That is also its band gap.", "The transition across r²SCAN's least direct gap, at L, is allowed: its Kane energy 2|p|²/m is 3.13 eV, as a mean over polarisations (0.11 across c and 9.2 along c). That is summed over the 2 transitions within about 0.03 eV of the lowest.", "Some polarisation reaches 1 per μm at 1.79 eV, and at 2.03 eV all of them do, a spread of 0.25 eV. By axis, it is first reached at 2.03 eV across c and 1.79 eV along c.", "Up to 9 eV, the mean ε₂, smoothed, has 5 peaks, of which the lowest in energy and the most prominent are 9.1 at 2.1 eV, 8.9 at 2.7 eV, 5.3 at 4.5 eV and 3.1 at 6.3 eV.", "Light of 589 nm lies above the direct gap, so the index there is the real part of a complex one, which we haven't tested and which can change fast with the wavelength. The mean index doesn't rise from 656 nm to 486, where it is 3.25 and 2.72, so it has no Abbe number.", "The mean indices, the absorption, its onsets and the efficiency are from n and k averaged over the three principal polarisations, whose permittivities are the eigenvalues of the complex tensor. The electronic permittivity is the mean of those eigenvalues in the static limit, and so needn't be the mean index squared. At 589 nm the three polarisations have indices of 2.04, 2.04 and 5.03, and coefficients 4πk/λ of 1.1, 1.1 and 69 per μm. Where the polarisations differ much, a real film or powder can be far from their mean, depending on its grains' size and orientation.", "Sunlight (AM1.5G) offers 19.9 mA/cm² above the band gap of 1.79 eV, of which a film 500 nm thick on a mirror, with no reflection at its front, absorbs 19.9. With only the radiative loss of a perfect absorber with that gap, a film's efficiency would be 27.3%.", "Spin–orbit coupling, which is left out, narrows the least direct gap by 0.31 eV, and may move the onsets by as much. A solar cell's efficiency could be far from this one."]}, "run_times": {"this_property": ["HSE06 single point with band energies (5 atoms, 5×5×5 k-mesh, bands at 8 k-points): 11 s on 16 vCPUs (AMD EPYC).", "r²SCAN single point with independent-particle optics, 2 runs (5 atoms, 144 k-points): 6 s (1 k-point for the optics, 14 empty bands) and 42 s (30 empty bands) on 4 vCPUs (AMD EPYC).", "Together these used 6.1 vCPU-minutes."]}}